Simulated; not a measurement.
{"formula": "Sr2V2O7", "space_group": "P-1", "property": "relaxed structure and formation energy", "method": {"name": "r²SCAN", "program": "dft", "known_error": "On oxides and halides in our tests, it missed measured formation enthalpies by 0.07 eV per atom and volumes by 1% on average. Its competing phases and elements may have used any of our builds. Put on one zero, their energies agreed within 0.13 meV per atom in nine of ten, but about one magnetic run in fifty ended in another state."}, "notes": ["A learned potential took the relaxation's first steps, and DFT finished it. No distortion of lower symmetry was looked for, except any that an order of spins or orbitals brings, so the crystal may be unstable against one.", "The hull is built from a list of measured and predicted phases of these elements, in the same method. Most of those were relaxed by a learned potential and then loosely by DFT, which in a few left the potential's cell as it was.", "In our tests the cohesive energies of 22 transition metals missed by 0.4 eV per atom on average, and a compound carries its elements' errors in proportion.", "A label such as Sr1 counts that element's sites, in the structure's order.", "A crystal with this formula and space group has been made, but this one began from another, predicted structure, and needn't have the same arrangement of atoms.", "The formation energy is relative to fcc Sr (ferromagnetic in r²SCAN, unlike the real metal; the moments lower that metal by about 8 meV per Sr atom), bcc V and O₂ molecules.", "In our tests on thirteen oxides of pentavalent V, the gap in r²SCAN was from 13% narrower than the measured one to 30% wider, and more often wider."], "values": {"formation_energy_eV_per_atom": -3.019, "energy_above_hull_meV_per_atom": 14, "cohesive_energy_eV_per_atom": 6.0, "band_gap_eV": 3.21, "gap_is_direct": false, "least_direct_gap_eV": 3.23, "density_g_per_cm3": 4.1, "volume_Å3_per_atom": 14.34, "magnetic_order": "none", "dimensions_of_bonding": 3, "is_polar": false, "nearest_neighbours_Å": {"V–O": 1.65, "Sr–O": 2.41}, "neighbours": {"Sr1": "8 O at 2.44 to 2.91 Å", "Sr2": "7 O at 2.41 to 2.66 Å [1 more O at 3.30 Å]", "V1": "5 O at 1.65 to 2.03 Å", "V2": "4 O (1 at 1.70, 2 at 1.71 and 1 at 1.75 Å) [VO₄ tetrahedron, angles 105 to 113°]", "O1": "2 V at 1.87 and 1.89 Å (101° apart) and 2 Sr at 2.48 and 2.91 Å", "O2 and O6": "1 V at 1.71 Å and 3 Sr at 2.53 to 2.85 Å", "O3, O4 and O5": "1 V at 1.65 to 1.70 Å and 2 Sr at 2.41 to 2.62 Å", "O7": "2 V at 1.75 and 2.03 Å (128° apart) and 1 Sr at 2.59 Å"}, "shortest_distances_of_other_pairs_Å": {"V–V": 2.9, "Sr–V": 3.4, "Sr–Sr": 3.74}, "lowest_mixture_of_other_formulas": [{"formula": "Sr3V2O8", "space_group": "R-3m", "share_of_atoms": 0.591, "formation_energy_eV_per_atom": -3.125, "structure_is_from": "the Materials Project"}, {"formula": "SrV2O6", "space_group": "Pnma", "share_of_atoms": 0.409, "formation_energy_eV_per_atom": -2.821, "structure_is_from": "the Materials Project"}], "energy_above_that_mixture_meV_per_atom": -18}, "measured": ["Measured on Sr2V2O7 (P41): volume 14.50 Å³/atom (diffraction)."], "structure": {"cell": {"a": 6.844, "b": 7.13, "c": 7.233, "alpha": 88.55, "beta": 63.9, "gamma": 84.57}, "sites": [["Sr", "2i", 0.2142, 0.4235, 0.2256], ["Sr", "2i", 0.2486, 0.8496, 0.8225], ["V", "2i", 0.2193, 0.9405, 0.3467], ["V", "2i", 0.3191, 0.3382, 0.7292], ["O", "2i", 0.0319, 0.9031, 0.6233], ["O", "2i", 0.1496, 0.212, 0.9305], ["O", "2i", 0.1827, 0.4378, 0.599], ["O", "2i", 0.2351, 0.7798, 0.1798], ["O", "2i", 0.3848, 0.1087, 0.2311], ["O", "2i", 0.3891, 0.5122, 0.8412], ["O", "2i", 0.448, 0.8088, 0.4254]], "relaxed_in": "r²SCAN", "before_relaxation": {"source": "a guess, made by putting other elements into another crystal's structure, and relaxing or resizing it with learned potentials", "space_group": "P-1", "cell": {"a": 6.899, "b": 7.205, "c": 7.306, "alpha": 86.33, "beta": 63.7, "gamma": 83.07}, "sites": [["Sr", "2i", 0.2175, 0.4373, 0.2334], ["Sr", "2i", 0.2488, 0.8462, 0.8213], ["V", "2i", 0.2185, 0.9441, 0.3462], ["V", "2i", 0.3193, 0.3348, 0.7323], ["O", "2i", 0.0351, 0.9005, 0.6212], ["O", "2i", 0.1538, 0.1986, 0.9255], ["O", "2i", 0.1827, 0.4388, 0.6013], ["O", "2i", 0.2355, 0.7907, 0.1766], ["O", "2i", 0.3796, 0.1175, 0.2418], ["O", "2i", 0.3819, 0.5051, 0.8494], ["O", "2i", 0.4434, 0.8028, 0.4243]]}}, "notes_on_the_results": {"notes": ["Through its 8 O, Sr1 shares edges with 5 Sr and 2 V, and corners with 1 Sr and 5 V. Through its 7 O, Sr2 shares edges with 4 Sr and 1 V, and corners with 1 Sr and 7 V. Through its 5 O, V1 shares edges with 2 Sr and 1 V, and corners with 5 Sr and 1 V (V–O–V 128°). Through its 4 O, V2 shares an edge with 1 Sr, and corners with 7 Sr and 1 V (V–O–V 128°).", "The crystal lies 14 meV per atom above another structure of this formula, in space group P4_1. That structure has a formation energy of −3.033 eV per atom and 14.5 Å³ per atom, and is listed with 88 atoms in its primitive cell. On its own mesh of k-points, that structure's gap is 3.9 eV in r²SCAN. The Materials Project or the COD lists a sample in that space group.", "No moments survive from a start with parallel spins.", "The band gap is indirect, from the zone-boundary point k = (0, 0.5, −0.5) to the zone-boundary point k = (0.5, 0.5, 0). The least direct gap lies at a point near k = (0.19, 0.39, 0.51). Here k is in the reciprocal axes of the conventional cell."]}, "run_times": {"relaxation_and_ground_state": ["The learned potential PET-OMat, first guess at the structure, which DFT may not use (22 atoms): 11 s on 4 vCPUs (AMD EPYC).", "r²SCAN single point, 2 runs (22 atoms): 10 s (36 k-points, spin-polarised) and 14 s (140 k-points) on 16 vCPUs (AMD EPYC).", "r²SCAN relaxation (22 atoms, 36 k-points, 8 steps): 11 s on 16 vCPUs (AMD EPYC).", "r²SCAN single point with band energies, 2 runs (22 atoms, 36 k-points): 11 s (bands at 46 k-points) and 19 s (bands at 141 k-points) on 16 vCPUs (AMD EPYC).", "Together these used 18 vCPU-minutes."]}}